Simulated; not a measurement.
{"formula": "MgGaAlS4", "space_group": "Imma", "property": "orbital make-up of the electronic states", "method": {"name": "r²SCAN, with Löwdin's projections of the states", "program": "our DFT code", "known_error": "In our tests on 61 crystals, our DFT code and VASP agreed within 0.05 eV on a centre and 1 point on a share nine times in ten, but another choice of orbitals often changes a share by 10 to 60% of itself, and typically moves a centre by 0.1 eV, or by 0.3 for an early metal's d and 0.7 for a metal's p."}, "notes": ["Our DFT code projects the states on free atoms' orbitals, made orthogonal by Löwdin's method, and our own script averages over energy, so counts and shares are approximate.", "A shell's centre is the mean energy of the middle 80% of its filled states, over all its element's atoms, and its marks are the means around their 10% and 90% points. Its count includes its share of the bonds, so a formally empty shell has one too.", "Energies are from the valence-band top, and states are counted down to −17 eV. A shell may have gaps between its marks, so its centre is a mean and needn't be a level. Weight in a distant band can pull a mark far out, and the centre too.", "The shares of the highest filled and the lowest empty state are means over any states that are degenerate with them. Those within 0.3 eV can differ, since a flatter band nearby can outweigh that state.", "The rest of the states lies in shells that aren't named, such as most elements' outer s, or in no orbital, as between the atoms. At the lowest empty state it is so large that the named shells are a poor description. Most metals' empty p shells aren't projected on, so their neighbours' counts and shares take in part of that weight.", "The remaining notes are on the crystal's structure and ground state.", "The gap in r²SCAN is typically 20 to 30% too narrow, by our tests."], "structure": {"cell": {"a": 7.135, "b": 7.245, "c": 10.152}, "sites": [["Mg", "4c", 0.25, 0.25, 0.25], ["Ga", "4e", 0, 0.25, 0.6367], ["Al", "4a", 0, 0, 0], ["S", "8h", 0, 0.0083, 0.2361], ["S", "8i", 0.2338, 0.25, 0.0003]], "relaxed_in": "r²SCAN", "starting_structure": "a calculated one from the Alexandria database"}, "values": {"filled_shells": {"Ga 4s": {"electrons_per_atom": 1.0, "centre_eV": -7.69, "lower_mark_eV": -13.2, "upper_mark_eV": -4.2}, "Ga 4p": {"electrons_per_atom": 1.6, "centre_eV": null, "lower_mark_eV": null, "upper_mark_eV": -2.0}, "Al 3p": {"electrons_per_atom": 1.7, "centre_eV": null, "lower_mark_eV": null, "upper_mark_eV": -2.0}, "S 3p": {"electrons_per_atom": 4.9, "centre_eV": -2.44, "lower_mark_eV": -5.3, "upper_mark_eV": -0.6}}, "shares_within_0.3_eV_of_the_valence_band_top_percent": {"S 3p": 97, "the rest": 2}, "shares_within_0.3_eV_of_the_conduction_band_bottom_percent": {"Ga 4s": 39, "S 3p": 20, "Ga 4p": 4, "the rest": 37}, "shares_of_the_highest_filled_state_percent": {"S 3p": 98, "the rest": 2}, "shares_of_the_lowest_empty_state_percent": {"Ga 4s": 42, "S 3p": 15, "Ga 4p": 3, "the rest": 40}}, "ground_state": {"method": "r²SCAN", "program": "our DFT code", "energy_above_hull_meV_per_atom": 42, "magnetic_order": "none"}, "notes_on_the_results": {"notes": ["Part of Ga 4p lies far down, among the s bands, which pull its lower mark down to −12.7 eV, and can pull its centre too, which comes out at −6.11 eV, so neither is given as a value.", "Part of Al 3p lies far down, among the s bands, which pull its lower mark down to −13.0 eV, and can pull its centre too, which comes out at −6.84 eV, so neither is given as a value."]}, "run_times": {"this_property": ["Our DFT code, r²SCAN single point with density of states (14 atoms, 5×5×5 k-mesh, 10×10×10 k-mesh for the density of states): 16 s on 16 vCPUs (AMD EPYC)."]}}